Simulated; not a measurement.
{"formula": "La9Y2Sc", "space_group": "P4/mmm", "property": "magnetic ground state among collinear orders", "method": {"name": "r²SCAN", "program": "dft", "known_error": "On metals with no moment on V to Ni or in an f shell in our tests, it told rightly whether a magnet has a net moment or is an antiferromagnet in 4 of 7, gave moments to 7 of 18 that have no magnetic order, and made weak magnets' moments several times too large. Its competing phases and elements may have used any of our builds. Put on one zero, their energies agreed within 0.13 meV per atom in nine of ten, but about one magnetic run in fifty ended in another state."}, "notes": ["The moments are spins alone, and a site's is that within a sphere whose radius is about 0.4 of its atom's shortest bond.", "A label such as La1 counts that element's sites, in the structure's order.", "r²SCAN can give a metal moments that are too large, or that the real one lacks, and can choose the wrong order."], "caution": "Some of these results are doubtful; see the notes after them.", "structure": {"cell": {"a": 5.274, "c": 15.853}, "sites": [["La", "1a", 0, 0, 0], ["La", "2e", 0, 0.5, 0.5], ["La", "2g", 0, 0, 0.3309], ["La", "4i", 0, 0.5, 0.1623], ["Y", "2h", 0.5, 0.5, 0.3314], ["Sc", "1c", 0.5, 0.5, 0]], "relaxed_in": "r²SCAN", "starting_structure": "a calculated one from the Alexandria database"}, "values": {"magnetic_order": "antiferromagnetic", "kind_of_order_is_decided_in_this_method": true, "net_moment_μB_per_formula_unit": 0.0, "site_moments_μB": {"La1": [0.47, -0.47]}, "list_of_orders": [{"order": "the ground state's order (spins opposed in all of the La1–La1 pairs at 5.22 Å and none at 15.64 Å)", "energy_meV_per_magnetic_atom": -247}, {"order": "spins opposed in none of the La1–La1 pairs at 5.22 Å and all at 15.64 Å (0.3 μB on La and 0.6 μB on Sc)", "energy_meV_per_magnetic_atom": -139}, {"order": "spins opposed in all of the La1–La1 pairs at 5.22 Å and all at 15.64 Å (0.2 μB on La)", "energy_meV_per_magnetic_atom": -12.2}, {"order": "parallel spins (0.2 μB on La and 0.4 μB on Sc)", "energy_meV_per_magnetic_atom": 0}]}, "ground_state": {"method": "r²SCAN", "program": "dft", "energy_above_hull_meV_per_atom": 9}, "notes_on_the_results": {"notes": ["By their coarse meshes of k-points, the list's energies can be several meV off.", "Spins are opposed in all of the La1–La1 pairs at 5.27 Å and in none at 7.46 Å. The spins form alternating (110) layers, 3.7 Å apart.", "This is the lowest state found from 11 collinear starts. The list's distances and energies, per magnetic atom, are from rougher runs with fewer k-points, on the structure relaxed from parallel spins. With the two compared states relaxed and with the full k-points, this state lies 318 meV per magnetic atom below parallel spins. The list leaves out further states, from −6.8 up. The atoms that count as magnetic here are 1/9 of the La."]}}